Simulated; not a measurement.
{"formula": "ZrZn16", "space_group": "Cmcm", "property": "orbital make-up of the electronic states", "method": {"name": "r²SCAN, with Löwdin's projections of the states", "program": "our DFT code", "known_error": "In our tests on 61 crystals, our DFT code and VASP agreed within 0.05 eV on a centre and 1 point on a share nine times in ten, but another choice of orbitals often changes a share by 10 to 60% of itself, and typically moves a centre by 0.1 eV, or by 0.3 for an early metal's d and 0.7 for a metal's p."}, "notes": ["Our DFT code projects the states on free atoms' orbitals, made orthogonal by Löwdin's method, and our own script averages over energy, so counts and shares are approximate.", "A shell's centre is the mean energy of the middle 80% of its filled states, over all its element's atoms, and its marks are the means around their 10% and 90% points. Its count includes its share of the bonds, so a formally empty shell has one too.", "In our tests against measurement (in arXiv:1505.05245 and arXiv:2007.11150), r²SCAN put the d states of Zn and Cd 1.6 to 3.2 eV too high.", "Energies are from the Fermi level, and states are counted down to −17 eV. A shell may have gaps between its marks, so its centre is a mean and needn't be a level. Weight in a distant band can pull a mark far out, and the centre too.", "Densities of states are of both spins, and are converged to about 5%, except beside narrow peaks and in dips. Those at the Fermi level are averaged over about 0.1 eV, so beside a steep edge they take in its tail."], "caution": "Some of these results are doubtful; see the notes after them.", "values": {"filled_shells": {"Zr 4d": {"electrons_per_atom": 4.3, "centre_eV": -2.03, "lower_mark_eV": -6.2, "upper_mark_eV": -0.4}, "Zn 3d": {"electrons_per_atom": 10.0, "centre_eV": -7.79, "lower_mark_eV": -8.5, "upper_mark_eV": -7.2}}, "states_at_the_fermi_level_per_eV_per_atom": 0.22, "mean_states_per_eV_per_atom_in_ranges_from_the_fermi_level": {"−1.5 to 0 eV": 0.3, "−0.3 to 0 eV": 0.27, "0 to 0.3 eV": 0.2, "0 to 1.5 eV": 0.24}, "shares_at_the_fermi_level_percent": {"Zr 4d": 21, "Zn 3d": 3, "the rest": 77}, "states_at_the_fermi_level_per_eV_per_atom_of_its_element": {"Zr 4d": 0.79, "Zn 3d": 0.006}}, "structure": {"cell": {"a": 7.622, "b": 11.396, "c": 11.681}, "sites": [["Zr", "4c", 0, 0.0468, 0.25], ["Zn", "4a", 0, 0, 0], ["Zn", "4c", 0, 0.2924, 0.25], ["Zn", "8f", 0, 0.1778, 0.6385], ["Zn", "8f", 0, 0.3788, 0.5314], ["Zn", "8g", 0.163, 0.646, 0.25], ["Zn", "16h", 0.1692, 0.1864, 0.0686], ["Zn", "16h", 0.1982, 0.4475, 0.1343]], "relaxed_in": "r²SCAN", "starting_structure": "a calculated one from the Materials Project"}, "ground_state": {"method": "r²SCAN", "program": "our DFT code", "energy_above_hull_meV_per_atom": 22, "magnetic_order": "none"}, "notes_on_the_results": {"notes": ["Within 1.5 eV of the Fermi level the density of states, per eV and atom and averaged over about 0.1 eV, is highest (0.36) at the lower end of that range. Within 1.5 eV of the Fermi level it is lowest (0.18) at +0.50 eV.", "The rest of the states lies in shells that aren't named, such as most elements' outer s, or in no orbital, as between the atoms. At the Fermi level it is so large that the named shells are a poor description. Most metals' empty p shells aren't projected on, so their neighbours' counts and shares take in part of that weight."]}, "run_times": {"this_property": ["Our DFT code, r²SCAN single point with density of states (34 atoms, 108 k-points, 726-point k-mesh for the density of states): 74 s on 16 vCPUs (AMD EPYC)."]}}